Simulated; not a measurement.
{"formula": "La4O4Te3", "space_group": "Amm2", "property": "spin–orbit splittings at the band edges", "method": {"name": "r²SCAN with spin–orbit coupling", "program": "dft", "known_error": "In our tests on 11 semiconductors with no atom heavier than tellurium, r²SCAN's split-off energies were typically 5% under the measured ones (in Carrier and Wei, arXiv:cond-mat/0403409), while its gaps are usually too narrow, and its spin splittings have had only one test against measurement (Sakano et al., arXiv:1205.3005)."}, "notes": ["The bands, and so the gap, were made self-consistent with spin–orbit coupling, with no atom moved.", "Coordinates of k are in the reciprocal axes of the conventional cell.", "The remaining notes are on the crystal's structure and ground state.", "The gap in r²SCAN is typically 20 to 30% too narrow, by our tests."], "structure": {"cell": {"a": 8.969, "b": 4.198, "c": 13.745}, "sites": [["La", "2a", 0, 0, 0], ["La", "2b", 0.5, 0, 0.0188], ["La", "4c", 0.2382, 0, 0.6682], ["O", "2a", 0, 0, 0.5766], ["O", "2b", 0.5, 0, 0.607], ["O", "4c", 0.2442, 0, 0.083], ["Te", "2a", 0, 0, 0.2975], ["Te", "4c", 0.3407, 0, 0.3543]], "relaxed_in": "r²SCAN", "starting_structure": "a calculated one from the Alexandria database"}, "values": {"r²SCAN_gap_without_the_coupling_eV": 1.21, "r²SCAN_gap_with_the_coupling_eV": 1.2, "valence_top_at": "near k = (0.46, 0, 0)", "conduction_bottom_at": "zone-boundary point k = (0.5, 0, 0)", "valence_spin_splitting_meV": 37, "valence_spin_splitting_coefficient_α_eV_Å": 1.2, "conduction_spin_splitting_meV": 0, "conduction_spin_splitting_coefficient_α_eV_Å": 0.25}, "ground_state": {"method": "r²SCAN", "program": "dft", "energy_above_hull_meV_per_atom": 53, "magnetic_order": "none"}, "notes_on_the_results": {"notes": ["Without the coupling, neither edge is a threefold level that lies clear of the other bands, so no split-off energy is given.", "Spins at the valence edge: the band's two branches lie 37 meV apart. The edge lies 0.029 Å⁻¹ from the zone-boundary point k = (0.5, 0, 0), where time reversal makes them meet, and 13 meV higher than the band there. Near that point they part by 2αk, with a linear coefficient α of 1.19 eV Å along [1 0 0] and next to nothing across it. The spins keep mostly to one axis, along [0 1 0]. Their component along it makes up 100% of their squared length, with each direction of k weighted by its splitting squared. Rashba's pattern makes up 51% of the spins' squared length, with the same weights.", "Spins at the conduction edge: the band's two branches lie within 1 meV of each other. Near the zone-boundary point k = (0.5, 0, 0) they part by 2αk, with a linear coefficient α of 0.25 eV Å along [1 0 0] and next to nothing across it. The spins keep mostly to one axis, along [0 1 0]. Their component along it makes up 97% of their squared length, with each direction of k weighted by its splitting squared. Rashba's pattern makes up 34% of the spins' squared length, with the same weights."]}, "run_times": {"this_property": ["r²SCAN+SOC single point with band energies (11 atoms, 40 k-points, with a search for the band edges over many further k-points): 71 s on 16 vCPUs (AMD EPYC)."]}}